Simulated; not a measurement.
{"formula": "InSe", "space_group": "Pmmn", "property": "electric field gradients and quadrupole couplings", "method": {"name": "r²SCAN+rVV10", "program": "dft", "known_error": "In our tests on 74 crystals, 83 quadrupole couplings of various elements lay typically 10% from the measured ones, and within 25% four times in five, though small ones can be far off."}, "notes": ["The gradients are for atoms at rest. Vzz is the tensor's principal value of largest size. A coupling is the size of eQVzz/h, for the isotope's tabulated quadrupole moment Q (Stone, IAEA, INDC(NDS)-0833, 2021). A site's number counts its element's sites in the structure's order.", "Spin–orbit coupling is left out, which can move the gradients at and beside In. In our tests it moved some heavy elements' by next to nothing, and Bi's in Bi₂Se₃ by over half."], "caution": "Some of these results are doubtful; see the notes after them.", "values": {"sites": {"In1": {"Vzz_1e21_V_per_m2": -1.36, "asymmetry": 0.11, "Vzz_axis": "along b", "isotope": "115In", "quadrupole_coupling_size_MHz": 25.3, "highest_NQR_line_MHz": 4.21}, "In2": {"Vzz_1e21_V_per_m2": 9.49, "asymmetry": 0.81, "Vzz_axis": "at 89° to its shortest bond (to Se)", "isotope": "115In", "quadrupole_coupling_size_MHz": 177, "highest_NQR_line_MHz": 27.9}, "Se1": {"Vzz_1e21_V_per_m2": 10.1, "asymmetry": 0.89}, "Se2": {"Vzz_1e21_V_per_m2": 15.6, "asymmetry": 0.32}}}, "structure": {"origin_choice": 2, "cell": {"a": 4.088, "b": 14.727, "c": 5.464}, "sites": [["In", "2a", 0.25, 0.25, 0.2205], ["In", "4e", 0.25, 0.5467, 0.3324], ["Se", "2b", 0.25, 0.75, 0.4835], ["Se", "4e", 0.25, 0.1013, 0.9763]], "relaxed_in": "r²SCAN+rVV10", "starting_structure": "a calculated one from the Alexandria database"}, "ground_state": {"method": "r²SCAN+rVV10", "program": "dft", "energy_above_hull_meV_per_atom": 72, "magnetic_order": "none"}, "notes_on_the_results": {"notes": ["By Löwdin's projections, In1's p orbital along the axis of Vzz holds 0.53 electrons, and the two across it 0.52 each on average; In2's p orbital along the axis of Vzz holds 0.44 electrons, and the two across it 0.56 each on average. These counts move charge from anions to cations, so they compare only between sites with like neighbours, and to about 0.03 electron. In our tests an imbalance of under 0.2 electron followed the gradient poorly.", "At Se1 and Se2, a coarser mesh of k-points may change the gradient by up to a quarter, or by 0.04 × 10²¹ V/m² where it is small.", "Where the asymmetry is near 1, Vzz's sign and axis say little.", "The remaining notes are on the crystal's structure and ground state.", "The crystal lies 72 meV per atom above another structure of this formula, one from the Materials Project in space group R3m."]}, "run_times": {"this_property": ["r²SCAN+rVV10 single point with electric field gradients, 2 runs (12 atoms): 19 s (288 k-points) and 21 s (528 k-points) on 16 vCPUs (Intel Xeon).", "r²SCAN+rVV10 single point (12 atoms, 288 k-points): 36 s on 16 vCPUs (Intel Xeon).", "Together these used 20 vCPU-minutes."]}}